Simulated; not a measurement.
{"formula": "Ba2BiTe4", "space_group": "C2/m", "property": "optical response and colour of a metal", "method": {"name": "r²SCAN+rVV10", "program": "dft", "known_error": "In our tests on 21 metals, its reflectance near 633 nm missed the measured one by 4 percentage points in the median, but by 19 to 28 in copper, TiN and AuAl₂, and in an earlier test by 38 in VN."}, "notes": ["The spectrum is that of independent particles, without local fields or spin–orbit coupling. The free electrons' damping isn't calculated, but taken as 0.1 eV. The transitions between bands are smeared by 0.1 eV, and their lifetimes, which would smooth peaks and dips, are left out.", "A reflectance is a flat surface's at normal incidence, and the colour is that of its mirror reflection in daylight. They and ε are means over polarisations. The film is free-standing and has that mean ε, and the sunlight is AM1.5G. The sphere is far smaller than the wavelength, and a value for a range is a mean over photon energy.", "The lowest plasmon is taken as the first energy at which ε₁ rises through zero with an ε₂ under 2, or under 5 if that zero is sharp. The strongest peak of energy loss can lie far higher. Over 8 eV ε₁ often grazes zero, so the plasmon can be many eV wide, and another zero could have counted. Its energy hasn't been tested against measurement."], "values": {"unscreened_plasma_energy_of_free_electrons_eV": 3.39, "least_unscreened_plasma_energy_over_polarisations_eV": 0.78, "polarisation_of_plasmon_and_onset": "in the direction in which the crystal conducts best", "lowest_plasmon_eV": 12.18, "interband_onset_eV": null, "reflectance_percent": {"450 nm": 35, "550 nm": 46, "633 nm": 50, "650 nm": 50}, "permittivity_at_633_nm": {"ε1": 4.2, "ε2": 7.0}, "interband_ε2": {"0.5 eV": 20, "0.75 eV": 6.8, "1 eV": 5.9, "1.25 eV": 17, "1.5 eV": 12, "2 eV": 6.8, "3 eV": 7.0, "5 eV": 7.2}, "colour_CIELAB": {"L*": 73, "a*": 0, "b*": 12, "C*": 12}, "sunlight_absorbed_by_an_opaque_piece_percent": 53, "daylight_through_a_10_nm_film_percent": 38, "width_of_hyperbolic_range_eV": 0.58, "absorption_of_a_small_sphere_in_water_um2_per_um3": {"400 to 700 nm": 24, "700 to 1350 nm": 6.3}, "mean_interband_ε2_from_800_to_2500_nm": 11}, "structure": {"cell": {"a": 12.625, "b": 4.68, "c": 9.631, "beta": 114.25}, "sites": [["Ba", "4i", 0.3363, 0, 0.3393], ["Bi", "2a", 0, 0, 0], ["Te", "4i", 0.0609, 0, 0.3514], ["Te", "4i", 0.3278, 0, 0.967]], "relaxed_in": "r²SCAN+rVV10", "starting_structure": "a calculated one from the Alexandria database"}, "ground_state": {"method": "r²SCAN+rVV10", "program": "dft", "energy_above_hull_meV_per_atom": 97, "magnetic_order": "none"}, "notes_on_the_results": {"notes": ["The free electrons' plasma energy is 3.39 eV (4.2 along b, 4.0 along a and 0.8 perpendicular to the ab plane). The plasmon is given for light polarised in the direction in which the crystal conducts best. That polarisation's ε₁ first rises through zero at 0.97 eV, but with an ε₂ of 7.8 that is too damped to count as a plasmon. The lowest zero that is sharp, or has little loss, is the plasmon at 12.18 eV.", "Up to 8 eV, the mean ε₂ of the transitions between bands has local peaks of 18 at 1.3 eV, 15 at 2.3 eV and 7.6 at 4.8 eV. For light polarised in the direction in which the crystal conducts best, the ε₂ of the transitions between bands is already over 1 at 0.3 eV, the lowest energy that is looked at, so no onset is given. A clear window, in which it stays under 1 just above the plasmon, is looked for only where the plasmon lies under 5 eV.", "At 633 nm, by axis, ε is −7.2 + 9.7i along b, −2.5 + 7.6i at 9° from a and 22 + 3.8i nearly perpendicular to the ab plane. Depending on the polarisation, the reflectance runs from 43 to 61%, a contrast of 19 points by the unrounded values.", "The absorption of a small sphere of it in water has no strong, clear peak between 0.5 and 5 eV, but rises to 51 μm² per μm³ by 5 eV. The sphere's plasmon needs ε₁ near −3.5 and a small ε₂.", "From 0.35 eV to 0.93 eV the crystal is hyperbolic: ε₁ is negative for one polarisation and positive for another, and in both larger in size than ε₂. The loss matters least at 0.64 eV, where ε is −38 + 14i along b and 9.2 + 1.9i perpendicular to the ab plane. Its lower end is set by the positive ε₁, and just beyond it ε is 7.1 + 7.2i perpendicular to the ab plane. Its upper end is set by the negative ε₁, and just beyond it ε is −11 + 11i along a."]}, "run_times": {"this_property": ["r²SCAN+rVV10 single point with independent-particle optics (7 atoms, 240 k-points, 120-point k-mesh for the optics, 129 bands, k·p interpolation between the k-points): 48 s on 16 vCPUs (Intel Xeon)."]}}